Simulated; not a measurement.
{"formula": "Zr2WO4(PO4)2", "space_group": "Pbcn", "property": "point defect", "of": {"defect": "Tb on Zr's site"}, "method": {"name": "HSE06 supercell at one k-point, with the atoms held where r²SCAN left them after a search in PBEsol, and corrected for its size, with the 4f electrons of Tb held in the core, as many as Tb³⁺ has", "program": "VASP 6.6.1, with our DFT code for the band gap and the permittivities, and pydefect 0.10.1 for the correction", "known_error": "This sort of defect wasn't checked systematically, but donors' levels deeper than 0.1 eV were 0.3 eV from measured ones on average, and anion vacancies' 0.5 eV; any level at which the 4f shell of Tb gains or loses an electron is missing, and so is any charge that needs one; it binds localised holes less deeply than our study in r²SCAN, by up to 2 eV in the widest gaps."}, "notes": ["Charges from +1 to −1 were calculated, in a supercell of 68 atoms whose images lie 9.2 Å apart. There, at one mean-value k-point, away from Γ, VASP relaxed nine defect structures with PBEsol, and then, with r²SCAN, the best at each charge that the defect held. A relaxation stops, often at its first step in the second functional, once it is predicted to gain under 4 meV more in the first or 8 meV in the second, and that gain is counted. One that runs out of steps may have up to 50 meV left. The size correction (after Kumagai and Oba) uses a static permittivity of 8.0 to 9.4 by axis.", "The 4f electrons of Tb are held in the core, so any band edge, level or trapping that they would bring is left out.", "Only the nearest neighbours are listed, so longer bonds may be left out.", "In such a compound of W, HSE06's gap may be too wide as well as too narrow, and the levels' depths err with it.", "The remaining notes are on the crystal's structure and ground state.", "In a wide-gap oxide of Ti, V, Nb, Ta, Mo or W, the gap in r²SCAN is typically 0 to 15% below the measured edge of absorption, by our tests."], "values": {"host_band_gap_eV": 5.28, "stable_charges": [0, -1], "further_charges_may_be_stable": true, "transition_levels": [{"charges": "0/-1", "above_valence_band_eV": 0.8, "below_conduction_band_eV": 4.48}]}, "structure": {"cell": {"a": 12.385, "b": 9.23, "c": 9.407}, "sites": [["Zr", "8d", 0.1307, 0.226, 0.0479], ["W", "4c", 0, 0.5384, 0.25], ["P", "8d", 0.1433, 0.1169, 0.3947], ["O", "8d", 0.0279, 0.1698, 0.4168], ["O", "8d", 0.0701, 0.3503, 0.8727], ["O", "8d", 0.0939, 0.4263, 0.1602], ["O", "8d", 0.1517, 0.0449, 0.9289], ["O", "8d", 0.1764, 0.1412, 0.239], ["O", "8d", 0.2192, 0.2008, 0.4935]], "relaxed_in": "r²SCAN", "starting_structure": "a calculated one from the Materials Project"}, "ground_state": {"method": "r²SCAN", "program": "our DFT code", "energy_above_hull_meV_per_atom": 5, "magnetic_order": "none"}, "notes_on_the_results": {"notes": ["VASP then ran HSE06 on three of the defect's structures and on the perfect cell, with the atoms held. Those are the states that were stable in r²SCAN or might become so, and the hybrid hasn't tested any other charge. The valence-band top is the perfect cell's highest level, moved by r²SCAN's step from its k-point to the true top, and the gap of 5.3 eV is HSE06's by our DFT code. These values leave out spin–orbit coupling, which narrows the ground state's gap by 0.02 eV.", "As the Fermi level rises through the gap, the defect's charge goes from 0 to −1. (0/−1) lies 0.80 eV above the valence-band top and 4.48 eV below the conduction-band bottom. No positive state was found to be stable in the gap (but no starting structure put a second hole into the first one's distortion).", "Counting from the valence-band top, the study from r²SCAN's energies, in the same gap, has (0/−1) at 1.62 eV. That study's energy at a charge of 0 isn't plain r²SCAN's, whose self-interaction tends to spread a carrier. The trapped hole's energy is taken from its orbital, as calculated in the same structure without that carrier.", "At a charge of −1, it has 6 O at 2.18 to 2.34 Å, where Zr had 6 O at 2.03 to 2.18 Å. At a charge of 0, with one unpaired electron and 64% of the atoms' spin on one O, it has 6 O at 2.14 to 2.43 Å, where Zr had 6 O at 2.03 to 2.18 Å, and lies 0.3 Å off the site.", "With self-interaction taken out, the study in r²SCAN traps a hole 1.62 eV from the valence-band top, at a charge of 0. Methods can differ by half an eV or more on such a carrier, even on one structure."]}, "run_times": {"this_property": ["Our DFT code, HSE06 single point with band energies (68 atoms, 4 k-points, bands at 3 k-points): 6.5 min on 32 vCPUs (AMD EPYC).", "Our DFT code, r²SCAN single point with band energies (68 atoms, 24 k-points, bands at 4 k-points): 24 s on 16 vCPUs (AMD EPYC).", "Our DFT code, r²SCAN DFPT Γ-point phonons, permittivity and Born charges with their ground state (68 atoms, 8 k-points, further k-points of its own for the field's response): 4.9 min on 16 vCPUs (AMD EPYC).", "pydefect, finite-size charge corrections, 17 runs: 2 to 7 s each on 4 vCPUs (AMD EPYC), summing to 45 s.", "Its runs, timed or not, include those on the perfect crystal, and the semilocal search for the defect's structures."]}}